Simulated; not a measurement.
{"formula": "V2O5", "space_group": "C2/c", "property": "core-level binding energy in X-ray photoemission", "of": {"line": "O 1s"}, "method": {"name": "HSE06 without the valence electrons' spin–orbit coupling, with a core electron taken out of one atom in a supercell of 84 atoms, and the valence electrons relaxed (ΔSCF)", "program": "dft", "known_error": "In our tests without moments, this calculation in HSE06 missed 25 measured lines of B to Ti by 0.45 eV on average, mostly on the low side."}, "notes": ["The hole leaves the supercell charged. The DFT code adds 0.28 eV for its periodic images, with the electrons' permittivity of 5.7 to 10.5 that it gives in r²SCAN.", "Counted from the valence band's top, an energy tells as much of that top as of the atom's charge, and a spectrum that is counted from the Fermi level would lie higher.", "The sites of O are numbered as the structure lists them, and a value without a site is the mean over its atoms.", "The energies are the calculation's own, with no measured line to set their scale. In the supercell, the DFT code's search for a lower state of the electrons was off. Satellites, vibrations and surfaces are left out.", "The remaining notes are on the crystal's structure and ground state.", "A real form can lie above another if it is made at high pressure or temperature. DFT can also misrank two forms, as r²SCAN puts rutile above anatase, and hcp Co above bcc.", "The gap in r²SCAN is typically 20 to 30% too narrow, by our tests."], "caution": "The crystal's structure or ground state is in some doubt; see the notes after the results.", "structure": {"cell": {"a": 11.847, "b": 4.647, "c": 5.344, "beta": 103.82}, "sites": [["V", "8f", 0.1413, 0.239, 0.2401], ["O", "4e", 0, 0.1146, 0.25], ["O", "8f", 0.1094, 0.4378, 0.9822], ["O", "8f", 0.2039, 0.0679, 0.6327]], "relaxed_in": "r²SCAN", "starting_structure": "a calculated one from the Materials Project"}, "values": {"binding_energy_from_the_valence_band_top_eV": 526.55, "binding_energy_from_the_valence_band_top_by_site_eV": {"O1": 526.36, "O2": 526.76, "O3": 526.45}, "counted_from": "the valence band's top"}, "ground_state": {"method": "r²SCAN", "program": "dft", "energy_above_hull_meV_per_atom": 49, "magnetic_order": "none"}, "notes_on_the_results": {"notes": ["The same calculation in plain r²SCAN gives a mean of 527.87 eV. Part of that difference is the core's own, and alike in all of the element's crystals.", "The remaining notes are on the crystal's structure and ground state.", "The crystal lies 49 meV per atom above another structure of this formula, one from our own calculations in space group P4/n.", "Another structure of this formula, a measured one (COD 2020756) in space group Pmmn, lies 37 meV per atom below the crystal."]}, "run_times": {"this_property": ["HSE06 single point (14 atoms, 72 k-points): 23 s on 16 vCPUs (AMD EPYC).", "r²SCAN DFPT permittivity and Born charges with their ground state (14 atoms, 128 k-points, further k-points of its own for the field's response): 11 s on 16 vCPUs (AMD EPYC).", "pydefect, image-charge correction: 1 s on 4 vCPUs (AMD EPYC).", "HSE06 ΔSCF core-level binding energy from a ground state and a spin-polarised core-hole run, 3 runs (84 atoms, 12 k-points): 73 min to 1.8 h each on 32 vCPUs (AMD EPYC), summing to 4.6 h.", "r²SCAN single point (14 atoms, 72 k-points): 9 s on 4 vCPUs (AMD EPYC).", "r²SCAN ΔSCF core-level binding energy from a ground state and a spin-polarised core-hole run, 3 runs (84 atoms, 12 k-points): 2.9 to 4.2 min each on 16 vCPUs (AMD EPYC), summing to 11 min.", "Together these used 151 vCPU-hours."]}}